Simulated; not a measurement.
{"formula": "AgP3S6", "space_group": "P2/c", "property": "Seebeck coefficient against doping and temperature", "of": {"carriers": "holes"}, "method": {"name": "Boltzmann equation at a constant relaxation time, on r²SCAN's bands with spin–orbit coupling and without rVV10", "program": "The DFT code and BoltzTraP2 26.3.1", "known_error": "In our only tests with gaps over 1 eV in r²SCAN, on three oxides and TiCoSb, whose gaps reach 2.2 eV, it fell short of all 14 measured coefficients, typically by a third. Our checks add no k-points between the lines that a note describes, so a value can occasionally be off by several times what they show, above all where many bands cross near an edge, as in a supercell."}, "notes": ["Each mass is that of one parabolic band with as many holes and the same conductivity or Seebeck coefficient.", "The values without an axis are for grains of all orientations side by side. In so low a symmetry the axes are the conductivity's principal ones, which are found anew at each doping and temperature.", "While one sign of carrier conducts, the coefficient depends on how the relaxation time changes with energy, and not on its length. The second set of values has scattering in proportion to the density of states, which in doped crystals missed measurements by more, nearly always falling short, and sometimes had the wrong sign.", "The highest power factor is sought among the dopings of 10¹⁷ to 10²¹ per cm³ that give the coefficient the carriers' own sign, and leave the Fermi level within 0.5 eV of the gap.", "Doping only moves the Fermi level in the static crystal's bands, which is crude at 10²¹ per cm³. Phonon drag and polarons are left out, and whether the crystal can be so doped or so heated isn't calculated.", "The remaining notes are on the crystal's structure and ground state.", "r²SCAN+rVV10 puts Cu's and Ag's filled d levels too high, so such a compound's gap is typically 0.6 to 1.1 eV too narrow, and can close."], "values": {"net_doping_per_cm3": [1e+18, 1e+19, 1e+20, 1e+21], "seebeck_coefficient_microvolt_per_K": {"300 K": [609, 412, 228, 103], "600 K": [726, 528, 333, 152], "900 K": [771, 573, 375, 182]}, "seebeck_coefficient_with_scattering_by_density_of_states_microvolt_per_K": {"300 K": [526, 328, 140, 18], "600 K": [638, 440, 245, 82], "900 K": [704, 506, 310, 130]}, "seebeck_coefficient_by_axis_microvolt_per_K": {"best conducting": {"300 K": [599, 402, 241, 117], "600 K": [738, 539, 344, 159], "900 K": [775, 577, 379, 182]}, "second": {"300 K": [619, 423, 216, 87], "600 K": [713, 515, 320, 143], "900 K": [763, 565, 368, 177]}, "third": {"300 K": [603, 407, 224, 92], "600 K": [724, 526, 331, 154], "900 K": [781, 583, 385, 197]}}, "conductivity_over_relaxation_time_1e18_per_ohm_m_s": {"300 K": [0.021, 0.21, 1.9, 14], "600 K": [0.014, 0.14, 1.3, 11], "900 K": [0.01, 0.1, 1.0, 8.8]}, "conductivity_over_relaxation_time_by_axis_1e18_per_ohm_m_s": {"best conducting": {"300 K": [0.028, 0.28, 2.6, 22], "600 K": [0.02, 0.2, 2.0, 17], "900 K": [0.015, 0.15, 1.5, 14]}, "second": {"300 K": [0.027, 0.27, 2.6, 16], "600 K": [0.017, 0.17, 1.6, 12], "900 K": [0.012, 0.12, 1.1, 9.8]}, "third": {"300 K": [0.007, 0.07, 0.65, 4.5], "600 K": [0.0045, 0.045, 0.43, 3.5], "900 K": [0.0034, 0.034, 0.33, 2.9]}}, "undoped_seebeck_coefficient_microvolt_per_K": {"900 K": -129}, "undoped_seebeck_coefficient_with_scattering_by_density_of_states_microvolt_per_K": {"900 K": -206}, "undoped_seebeck_coefficient_by_axis_microvolt_per_K": {"best conducting": {"900 K": 63}, "second": {"900 K": -242}, "third": {"900 K": -375}}, "undoped_conductivity_over_relaxation_time_1e18_per_ohm_m_s": {"900 K": 8.3e-05}, "undoped_conductivity_over_relaxation_time_by_axis_1e18_per_ohm_m_s": {"best conducting": {"900 K": 0.00011}, "second": {"900 K": 0.00011}, "third": {"900 K": 3.6e-05}}, "undoped_carriers_of_each_sign_per_cm3": {"900 K": 3600000000000000.0}, "fermi_level_below_the_valence_band_top_eV": {"300 K": [-0.12, -0.06, 0.01, 0.11], "600 K": [-0.31, -0.19, -0.07, 0.07], "900 K": [-0.53, -0.35, -0.17, 0.03]}, "conductivity_mass_in_electron_masses": {"300 K": [1.4, 1.4, 1.4, 2.0], "600 K": [2.0, 2.0, 2.1, 2.5], "900 K": [2.8, 2.8, 2.8, 3.2]}, "seebeck_mass_in_electron_masses": {"300 K": [2.4, 2.5, 2.6, 3.7], "600 K": [3.0, 3.0, 3.1, 3.1], "900 K": [2.9, 2.9, 2.9, 2.7]}, "highest_power_factor_over_relaxation_time_1e10_W_per_m_K2_s": {"300 K": 15, "600 K": 26, "900 K": 29}, "doping_at_that_power_factor_per_cm3": {"300 K": 8e+20, "600 K": 7e+20, "900 K": 9e+20}, "seebeck_coefficient_at_that_power_factor_microvolt_per_K": {"300 K": 114, "600 K": 175, "900 K": 188}, "gap_of_these_bands_eV": 1.92}, "structure": {"cell": {"a": 6.692, "b": 11.42, "c": 5.857, "beta": 104.94}, "sites": [["Ag", "2e", 0, 0.0472, 0.25], ["P", "2e", 0, 0.3805, 0.25], ["P", "4g", 0.1715, 0.2434, 0.7979], ["S", "4g", 0.2248, 0.2543, 0.4593], ["S", "4g", 0.2437, 0.3915, -0.0103], ["S", "4g", 0.2934, 0.0968, 0.9528]], "relaxed_in": "r²SCAN+rVV10", "starting_structure": "a calculated one from the Open Quantum Materials Database"}, "ground_state": {"method": "r²SCAN+rVV10", "program": "dft", "energy_above_hull_meV_per_atom": 44, "magnetic_order": "none"}, "notes_on_the_results": {"notes": ["The bands have a gap of 1.92 eV, against a gap of 1.92 eV without spin–orbit coupling.", "Within 0.3 eV of their top, the valence bands have maxima at a point near k = (0.32, 0, −0.36) (2 valleys), at the zone-boundary point k = (0.5, 0, 0) (one valley, 0.08 eV lower), at the zone-boundary point k = (0.5, 0, 0) (one valley, 0.10 eV lower) and at a point near k = (0.37, 0.5, −0.54) (2 valleys, 0.29 eV lower). Here k is in the reciprocal axes of the conventional cell. Valleys with a barrier of under 15 meV between them count as one. Where two bands cross, the interpolation can make the crossing look like a valley.", "The sums count the calculated bands' states within 1.2 eV of the band edges, with BoltzTraP2's limit on the Fermi function's argument (fd._FD_XMAX) set to 60. For the second set, our script finds the mean squared velocity at each energy in bins of 0.005 meV, on up to eight randomly shifted k-meshes.", "BoltzTraP2 interpolated the bands from 981 k-points that symmetry leaves distinct, and misses further points near the edges by about 1 meV. The crystal's lattice planes lie up to 11.4 Å apart, so each k-point near a band edge was put on a line of 16 across the zone, at right angles to those planes. As a check, the sums were repeated with lines of half as many, and with a Fourier series that is smoother from one line to the next, each time with other random shifts. That changes the given tables of Seebeck coefficients and conductivities by 2% or less, with a coefficient's size taken as at least 86 μV/K and at most 500.", "The undoped values hang on the gap, and the coefficient above all on the assumption that electrons and holes have the same relaxation time. At 900 K they hold only for a perfect crystal, since a real one's defects can outnumber so few carriers. At 300 and 600 K so few carriers cross the gap that they aren't given."]}, "run_times": {"this_property": ["r²SCAN single point (20 atoms, 24 k-points): 11 s on 4 vCPUs (AMD EPYC).", "r²SCAN single point (20 atoms, 100 k-points): 11 s on 16 vCPUs (AMD EPYC).", "r²SCAN single point with band energies, 4 runs (20 atoms, 24 k-points): from 8 s (bands at 44 k-points) to 14 s (bands at 82 k-points) on 16 vCPUs (AMD EPYC), summing to 41 s.", "r²SCAN+SOC single point with band energies, 3 runs (20 atoms, 24 k-points): from 25 s (bands at 20 k-points) to 2.2 min (bands at 179 k-points) on 16 vCPUs (Intel Xeon), summing to 3.4 min.", "r²SCAN+SOC single point with band energies, 4 runs (20 atoms, 24 k-points): from 2.7 min to 5.6 min (both of those: bands at 194 k-points) on 16 vCPUs (Intel Xeon), summing to 15 min.", "BoltzTraP2, band interpolation and Boltzmann transport, 3 runs (20 atoms, 14 bands): from 15 s (537 irreducible k-points) to 24 s (981 irreducible k-points) on 4 vCPUs (AMD EPYC), summing to 62 s.", "BoltzTraP2, band interpolation and search for valleys (20 atoms, 14 bands, 210 irreducible k-points): 2 s on 4 vCPUs (AMD EPYC).", "Together these used 5.3 vCPU-hours."]}}